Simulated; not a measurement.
{"material": "amorphous MgO on 3C-SiC", "family": "amorphous insulators on silicon, germanium and other cubic channels", "design": {"channel": "3C-SiC", "host": "Mg", "guest": null, "share": 0.4, "nitrogen": 0}, "what": "one periodic stack of amorphous MgO and 3C-SiC(001), with two interfaces", "formula": "Mg52C60O72Si70", "method": "A stack is periodic, with two abrupt interfaces on 3C-SiC(001), and has no native oxide, interlayer, hydrogen or fixed charge. Both of the channel's faces end in Si. The insulator has just enough extra anions to take the electrons of the faces' cut bonds. The insulator was melted and quenched between the faces by the learned potential PET-MAD, with every mass set to 25 u, under restraints that keep the channel whole, its back bonds free of anions, the anions apart and the film unpolarised. Then r²SCAN relaxed it for up to about eight steps at one k-point, with the channel's inner planes held, and lined up the two sides by the potentials at their atoms. The insulator's edges are medians over 6 cells of the glass alone, which PET-MAD quenched and r²SCAN relaxed. They are from PBE0 with 1/ε∞ of exact exchange, in one snapshot of PET-MAD's zero-point and 300 K vibrations. The channel's edges are HSE06's at r²SCAN's lattice, with the valence edge raised as spin–orbit coupling raises r²SCAN's. The code is our DFT code, but for the channel's lattice and spin–orbit shift and the glass's ε∞, which are VASP's.", "check_against_measurements": {"summary": "This method failed its check, against internal photoemission from one group on 12 channels and photoemission from seven groups on silicon. Between channels, a change in the insulator's conduction edge over the channel's valence edge was 0.68 eV off (root mean square), where 0.5 was allowed and predicting no change gives 0.70. A change of insulator was 0.69 eV off for electrons, against 0.64, and 0.87 for holes, against 0.92. Without silica, both were about twice as far off as predicting no change. Against internal photoemission, the conduction edges of insulators other than silica lay 0.5 eV too low on silicon, on average, and 0.5 eV too high on germanium. Barriers for holes were 0.7 eV too high on average, and Al₂O₃'s and HfO₂'s on silicon 0.9 to 2.3 eV too high. Nine of the alloy channels weren't compared, SiGe among them. The channel's gap, which the barrier for electrons subtracts, is unchecked, as are the density, the permittivity and the bonds.", "properties": {}}, "caveats": ["The potential feels no long-range field, and it sets where the ions near the interface end up, and so the interface's dipole. Melting eight pairs again in r²SCAN moved their mean barriers by up to 0.7 eV, and the standard errors leave that out.", "A stack has a gap if r²SCAN gives it over 0.3 eV at its one k-point. The others are averaged in, and the mean is unsound if they are the majority.", "By our own rule, a cell is partly crystallised if its cations' strongest Bragg peak is over half a perfect crystal's. Glassy ones have 0.15 to 0.4 of it, and some lie between.", "The hybrid's gaps of these glasses can miss those of real films by about 2 eV either way. Silica's is 9.9 eV against a measured 8.9 (Afanas'ev and Stesmans, 2000)."], "this_stack": {"electron_barrier_ev": 1.757, "hole_barrier_ev": 1.682, "r2scan_gap_at_one_k_point_ev": 2.308}, "mean_of_all_stacks": {"electron_barrier_ev": 2.566, "hole_barrier_ev": 0.873, "percent_with_a_gap": 100.0}, "partly_crystallised": false, "strongest_bragg_peak_of_the_cations": 0.303, "mean_atom_of_the_channel_faces": {"bonds_to_insulator_anions": 2.05, "bonds_to_insulator_cations": 0.0, "bonds_along_the_face": 0.0, "share_with_under_four_bonds": 0.0}, "largest_force_left_ev_angstrom": 0.133, "quench_ps": 14.1, "structure_from_learned_potential": {"lattice_angstrom": [[8.708, 4.354, 0.0], [-4.354, 8.708, 0.0], [0.0, 0.0, 30.368]], "sites_fractional": [["Si", 0.0326, 0.0141, 0.4392], ["Si", 0.3127, 0.1052, 0.4236], ["Si", 0.2154, 0.4063, 0.4319], ["Si", 0.4946, 0.497, 0.4208], ["Si", 0.4006, 0.802, 0.4209], ["Si", 0.6768, 0.8962, 0.4288], ["Si", 0.5859, 0.1941, 0.4238], ["Si", 0.8638, 0.2984, 0.4396], ["Si", 0.7677, 0.5978, 0.4338], ["Si", 0.1255, 0.7114, 0.4345], ["C", 0.2508, 0.257, 0.3933], ["C", 0.3513, 0.9531, 0.3893], ["C", 0.4486, 0.6497, 0.389], ["C", 0.5483, 0.3465, 0.3898], ["C", 0.6467, 0.0462, 0.392], ["C", 0.744, 0.7489, 0.3957], ["C", 0.8412, 0.4506, 0.3995], ["C", 0.9493, 0.155, 0.4022], ["C", 0.0535, 0.8546, 0.3993], ["C", 0.1495, 0.5537, 0.3975], ["Si", 0.0961, 0.2033, 0.3603], ["Si", 0.1964, 0.9007, 0.3577], ["Si", 0.2947, 0.5992, 0.3568], ["Si", 0.3969, 0.3002, 0.3558], ["Si", 0.5009, 0.9999, 0.3552], ["Si", 0.6014, 0.7003, 0.3562], ["Si", 0.7018, 0.3995, 0.3576], ["Si", 0.8036, 0.0995, 0.3602], ["Si", 0.9014, 0.8008, 0.3611], ["Si", 0.9967, 0.5007, 0.3614], ["C", 0.15, 0.05, 0.3226], ["C", 0.45, 0.15, 0.3226], ["C", 0.35, 0.45, 0.3226], ["C", 0.65, 0.55, 0.3226], ["C", 0.55, 0.85, 0.3226], ["C", 0.85, 0.95, 0.3226], ["C", 0.75, 0.25, 0.3226], ["C", 0.05, 0.35, 0.3226], ["C", 0.95, 0.65, 0.3226], ["C", 0.25, 0.75, 0.3226], ["Si", 0.0, 0.0, 0.2867], ["Si", 0.3, 0.1, 0.2867], ["Si", 0.2, 0.4, 0.2867], ["Si", 0.5, 0.5, 0.2867], ["Si", 0.4, 0.8, 0.2867], ["Si", 0.7, 0.9, 0.2867], ["Si", 0.6, 0.2, 0.2867], ["Si", 0.9, 0.3, 0.2867], ["Si", 0.8, 0.6, 0.2867], ["Si", 0.1, 0.7, 0.2867], ["C", 0.25, 0.25, 0.2509], ["C", 0.35, 0.95, 0.2509], ["C", 0.45, 0.65, 0.2509], ["C", 0.55, 0.35, 0.2509], ["C", 0.65, 0.05, 0.2509], ["C", 0.75, 0.75, 0.2509], ["C", 0.85, 0.45, 0.2509], ["C", 0.95, 0.15, 0.2509], ["C", 0.05, 0.85, 0.2509], ["C", 0.15, 0.55, 0.2509], ["Si", 0.1, 0.2, 0.2151], ["Si", 0.2, 0.9, 0.2151], ["Si", 0.3, 0.6, 0.2151], ["Si", 0.4, 0.3, 0.2151], ["Si", 0.5, 1.0, 0.2151], ["Si", 0.6, 0.7, 0.2151], ["Si", 0.7, 0.4, 0.2151], ["Si", 0.8, 0.1, 0.2151], ["Si", 0.9, 0.8, 0.2151], ["Si", 1.0, 0.5, 0.2151], ["C", 0.15, 0.05, 0.1792], ["C", 0.45, 0.15, 0.1792], ["C", 0.35, 0.45, 0.1792], ["C", 0.65, 0.55, 0.1792], ["C", 0.55, 0.85, 0.1792], ["C", 0.85, 0.95, 0.1792], ["C", 0.75, 0.25, 0.1792], ["C", 0.05, 0.35, 0.1792], ["C", 0.95, 0.65, 0.1792], ["C", 0.25, 0.75, 0.1792], ["Si", 0.0, 0.0, 0.1434], ["Si", 0.3, 0.1, 0.1434], ["Si", 0.2, 0.4, 0.1434], ["Si", 0.5, 0.5, 0.1434], ["Si", 0.4, 0.8, 0.1434], ["Si", 0.7, 0.9, 0.1434], ["Si", 0.6, 0.2, 0.1434], ["Si", 0.9, 0.3, 0.1434], ["Si", 0.8, 0.6, 0.1434], ["Si", 0.1, 0.7, 0.1434], ["C", 0.25, 0.25, 0.1075], ["C", 0.35, 0.95, 0.1075], ["C", 0.45, 0.65, 0.1075], ["C", 0.55, 0.35, 0.1075], ["C", 0.65, 0.05, 0.1075], ["C", 0.75, 0.75, 0.1075], ["C", 0.85, 0.45, 0.1075], ["C", 0.95, 0.15, 0.1075], ["C", 0.05, 0.85, 0.1075], ["C", 0.15, 0.55, 0.1075], ["Si", 0.0987, 0.1998, 0.074], ["Si", 0.1956, 0.8991, 0.0703], ["Si", 0.3006, 0.6036, 0.0702], ["Si", 0.4015, 0.3012, 0.0737], ["Si", 0.5, 0.9954, 0.0704], ["Si", 0.5973, 0.7003, 0.0692], ["Si", 0.7003, 0.3976, 0.0743], ["Si", 0.8005, 0.095, 0.0709], ["Si", 0.9011, 0.8018, 0.0695], ["Si", 0.0018, 0.4998, 0.0741], ["C", 0.1448, 0.0557, 0.0366], ["C", 0.4496, 0.1526, 0.0383], ["C", 0.3572, 0.4497, 0.0359], ["C", 0.6511, 0.54, 0.0378], ["C", 0.5433, 0.8474, 0.0275], ["C", 0.8485, 0.9495, 0.0292], ["C", 0.751, 0.2516, 0.0382], ["C", 0.0513, 0.3504, 0.039], ["C", 0.9559, 0.6436, 0.037], ["C", 0.2411, 0.7506, 0.0296], ["Si", 0.9967, 0.0277, 0.9969], ["Si", 0.2962, 0.1127, 0.0055], ["Si", 0.2051, 0.3918, 0.0062], ["Si", 0.5142, 0.4801, 0.9994], ["Si", 0.3775, 0.8218, 0.9911], ["Si", 0.6947, 0.8938, 0.9869], ["Si", 0.6016, 0.199, 0.0047], ["Si", 0.8989, 0.3077, 0.0049], ["Si", 0.8049, 0.5873, 0.0066], ["Si", 0.0939, 0.6689, 0.9942], ["O", 0.0729, 0.6902, 0.4846], ["Mg", 0.0163, 0.7959, 0.5908], ["Mg", 0.7378, 0.9683, 0.8253], ["O", 0.9354, 0.1355, 0.7112], ["O", 0.035, 0.814, 0.7661], ["Mg", 0.1202, 0.5694, 0.642], ["Mg", 0.2624, 0.361, 0.5302], ["O", 0.296, 0.2366, 0.6902], ["O", 0.0236, 0.3636, 0.7585], ["O", 0.0506, 0.9526, 0.9539], ["Mg", 0.6149, 0.2201, 0.8157], ["Mg", 0.4649, 0.8815, 0.7531], ["Mg", 0.0613, 0.0256, 0.7535], ["O", 0.9986, 0.7472, 0.6531], ["O", 0.6922, 0.2877, 0.7152], ["Mg", 0.2229, 0.0169, 0.5902], ["Mg", 0.5881, 0.9043, 0.6658], ["O", 0.01, 0.5782, 0.5694], ["Mg", 0.0503, 0.0423, 0.8559], ["O", 0.7036, 0.073, 0.6415], ["Mg", 0.8151, 0.0484, 0.5859], ["O", 0.6724, 0.5166, 0.5607], ["O", 0.5161, 0.0427, 0.7167], ["O", 0.2803, 0.7571, 0.4542], ["O", 0.0085, 0.3594, 0.8785], ["O", 0.6811, 0.8775, 0.9315], ["O", 0.8895, 0.3488, 0.4899], ["O", 0.8333, 0.6392, 0.4795], ["O", 0.0176, 0.0306, 0.6077], ["O", 0.8578, 0.4496, 0.9755], ["Mg", 0.2387, 0.6959, 0.5259], ["Mg", 0.3228, 0.0865, 0.8266], ["O", 0.4505, 0.147, 0.4527], ["O", 0.3094, 0.4143, 0.8992], ["O", 0.1889, 0.0634, 0.4546], ["O", 0.3792, 0.801, 0.7022], ["Mg", 0.3315, 0.0317, 0.685], ["Mg", 0.0383, 0.56, 0.7523], ["O", 0.1391, 0.3858, 0.478], ["Mg", 0.1045, 0.3486, 0.8171], ["Mg", 0.9595, 0.9715, 0.6693], ["O", 0.3482, 0.5337, 0.5338], ["O", 0.7413, 0.93, 0.4749], ["O", 0.2316, 0.1033, 0.8868], ["Mg", 0.0418, 0.2327, 0.6012], ["O", 0.757, 0.7169, 0.9786], ["Mg", 0.0987, 0.2819, 0.7024], ["O", 0.5519, 0.3312, 0.9757], ["O", 0.3686, 0.448, 0.4506], ["Mg", 0.6879, 0.7261, 0.577], ["Mg", 0.9737, 0.5284, 0.9157], ["Mg", 0.4882, 0.2754, 0.705], ["O", 0.1905, 0.5483, 0.8045], ["Mg", 0.8897, 0.8217, 0.5025], ["Mg", 0.3736, 0.594, 0.9104], ["Mg", 0.7343, 0.2867, 0.6507], ["Mg", 0.4001, 0.7704, 0.605], ["O", 0.3379, 0.7685, 0.9413], ["Mg", 0.9387, 0.8459, 0.9092], ["O", 0.2437, 0.2512, 0.9765], ["Mg", 0.1553, 0.7863, 0.7063], ["O", 0.6142, 0.5451, 0.4551], ["O", 0.1464, 0.9782, 0.6973], ["Mg", 0.6533, 0.674, 0.9207], ["Mg", 0.7236, 0.0763, 0.717], ["O", 0.7567, 0.1099, 0.7833], ["Mg", 0.6809, 0.4749, 0.7398], ["Mg", 0.6843, 0.6068, 0.8307], ["Mg", 0.563, 0.5122, 0.6226], ["Mg", 0.1722, 0.761, 0.8143], ["Mg", 0.3682, 0.6012, 0.6967], ["O", 0.8357, 0.8485, 0.5639], ["O", 0.2152, 0.8197, 0.5745], ["O", 0.7194, 0.4151, 0.8046], ["Mg", 0.5361, 0.1301, 0.6058], ["O", 0.088, 0.3716, 0.6434], ["O", 0.344, 0.8807, 0.8047], ["O", 0.5555, 0.0242, 0.8507], ["O", 0.1052, 0.8456, 0.869], ["Mg", 0.9853, 0.5192, 0.5067], ["O", 0.157, 0.5165, 0.9742], ["Mg", 0.3041, 0.3425, 0.6331], ["O", 0.1265, 0.1326, 0.8041], ["O", 0.7574, 0.4942, 0.6489], ["Mg", 0.5884, 0.9454, 0.5172], ["O", 0.3414, 0.9862, 0.9741], ["O", 0.4766, 0.4792, 0.7352], ["O", 0.5267, 0.8493, 0.4513], ["O", 0.6541, 0.2619, 0.882], ["O", 0.6489, 0.0739, 0.9734], ["O", 0.4041, 0.9848, 0.6235], ["O", 0.4164, 0.2765, 0.8172], ["O", 0.7721, 0.875, 0.7014], ["Mg", 0.2213, 0.9241, 0.9178], ["Mg", 0.498, 0.8341, 0.8432], ["Mg", 0.4599, 0.3059, 0.882], ["O", 0.9827, 0.9846, 0.4871], ["Mg", 0.8096, 0.6774, 0.6741], ["O", 0.8027, 0.5819, 0.8846], ["O", 0.6711, 0.7929, 0.8001], ["O", 0.7088, 0.2374, 0.4563], ["O", 0.5202, 0.311, 0.635], ["O", 0.3497, 0.5576, 0.6327], ["Mg", 0.8303, 0.7871, 0.7565], ["Mg", 0.3663, 0.4554, 0.7889], ["Mg", 0.8047, 0.3784, 0.8652], ["O", 0.02, 0.6977, 0.9472], ["Mg", 0.8548, 0.4748, 0.5939], ["O", 0.8484, 0.2719, 0.5865], ["O", 0.86, 0.0018, 0.8741], ["O", 0.5203, 0.7778, 0.5444], ["O", 0.8361, 0.6022, 0.7358], ["Mg", 0.5312, 0.587, 0.5204], ["O", 0.6349, 0.1127, 0.5489], ["O", 0.5204, 0.653, 0.8684], ["Mg", 0.681, 0.0688, 0.9044], ["O", 0.5101, 0.5818, 0.9586], ["Mg", 0.173, 0.2778, 0.9109], ["Mg", 0.8539, 0.2656, 0.757], ["Mg", 0.7373, 0.282, 0.5312], ["O", 0.1705, 0.5891, 0.7058], ["O", 0.2369, 0.2266, 0.5768], ["O", 0.5987, 0.7268, 0.6338], ["O", 0.9466, 0.1794, 0.9743]]}, "structure_after_r2scan": {"lattice_angstrom": [[8.708, 4.354, 0.0], [-4.354, 8.708, 0.0], [0.0, 0.0, 30.368]], "sites_fractional": [["Si", 0.0343, 0.0151, 0.4401], ["Si", 0.3145, 0.1053, 0.4237], ["Si", 0.2177, 0.405, 0.432], ["Si", 0.4965, 0.498, 0.4212], ["Si", 0.4047, 0.8027, 0.4216], ["Si", 0.6789, 0.8951, 0.4292], ["Si", 0.5871, 0.1948, 0.4243], ["Si", 0.8647, 0.2961, 0.4401], ["Si", 0.77, 0.5973, 0.4339], ["Si", 0.1302, 0.7104, 0.4347], ["C", 0.2524, 0.2567, 0.3931], ["C", 0.3532, 0.9532, 0.3896], ["C", 0.4504, 0.65, 0.389], ["C", 0.5488, 0.3471, 0.3899], ["C", 0.6469, 0.0459, 0.3924], ["C", 0.7454, 0.7483, 0.3955], ["C", 0.8426, 0.4499, 0.3996], ["C", 0.9503, 0.1545, 0.4023], ["C", 0.0545, 0.8541, 0.3998], ["C", 0.1506, 0.5524, 0.3976], ["Si", 0.0968, 0.2029, 0.3608], ["Si", 0.1974, 0.901, 0.3584], ["Si", 0.2962, 0.5993, 0.3573], ["Si", 0.398, 0.3009, 0.3561], ["Si", 0.5019, 0.9998, 0.3556], ["Si", 0.6024, 0.7003, 0.3564], ["Si", 0.7024, 0.3995, 0.3581], ["Si", 0.8039, 0.0995, 0.3607], ["Si", 0.9023, 0.8007, 0.3615], ["Si", 0.9971, 0.5004, 0.3618], ["C", 0.15, 0.05, 0.3226], ["C", 0.45, 0.15, 0.3226], ["C", 0.35, 0.45, 0.3226], ["C", 0.65, 0.55, 0.3226], ["C", 0.55, 0.85, 0.3226], ["C", 0.85, 0.95, 0.3226], ["C", 0.75, 0.25, 0.3226], ["C", 0.05, 0.35, 0.3226], ["C", 0.95, 0.65, 0.3226], ["C", 0.25, 0.75, 0.3226], ["Si", 0.0, 0.0, 0.2867], ["Si", 0.3, 0.1, 0.2867], ["Si", 0.2, 0.4, 0.2867], ["Si", 0.5, 0.5, 0.2867], ["Si", 0.4, 0.8, 0.2867], ["Si", 0.7, 0.9, 0.2867], ["Si", 0.6, 0.2, 0.2867], ["Si", 0.9, 0.3, 0.2867], ["Si", 0.8, 0.6, 0.2867], ["Si", 0.1, 0.7, 0.2867], ["C", 0.25, 0.25, 0.2509], ["C", 0.35, 0.95, 0.2509], ["C", 0.45, 0.65, 0.2509], ["C", 0.55, 0.35, 0.2509], ["C", 0.65, 0.05, 0.2509], ["C", 0.75, 0.75, 0.2509], ["C", 0.85, 0.45, 0.2509], ["C", 0.95, 0.15, 0.2509], ["C", 0.05, 0.85, 0.2509], ["C", 0.15, 0.55, 0.2509], ["Si", 0.1, 0.2, 0.2151], ["Si", 0.2, 0.9, 0.2151], ["Si", 0.3, 0.6, 0.2151], ["Si", 0.4, 0.3, 0.2151], ["Si", 0.5, 1.0, 0.2151], ["Si", 0.6, 0.7, 0.2151], ["Si", 0.7, 0.4, 0.2151], ["Si", 0.8, 0.1, 0.2151], ["Si", 0.9, 0.8, 0.2151], ["Si", 1.0, 0.5, 0.2151], ["C", 0.15, 0.05, 0.1792], ["C", 0.45, 0.15, 0.1792], ["C", 0.35, 0.45, 0.1792], ["C", 0.65, 0.55, 0.1792], ["C", 0.55, 0.85, 0.1792], ["C", 0.85, 0.95, 0.1792], ["C", 0.75, 0.25, 0.1792], ["C", 0.05, 0.35, 0.1792], ["C", 0.95, 0.65, 0.1792], ["C", 0.25, 0.75, 0.1792], ["Si", 0.0, 0.0, 0.1434], ["Si", 0.3, 0.1, 0.1434], ["Si", 0.2, 0.4, 0.1434], ["Si", 0.5, 0.5, 0.1434], ["Si", 0.4, 0.8, 0.1434], ["Si", 0.7, 0.9, 0.1434], ["Si", 0.6, 0.2, 0.1434], ["Si", 0.9, 0.3, 0.1434], ["Si", 0.8, 0.6, 0.1434], ["Si", 0.1, 0.7, 0.1434], ["C", 0.25, 0.25, 0.1075], ["C", 0.35, 0.95, 0.1075], ["C", 0.45, 0.65, 0.1075], ["C", 0.55, 0.35, 0.1075], ["C", 0.65, 0.05, 0.1075], ["C", 0.75, 0.75, 0.1075], ["C", 0.85, 0.45, 0.1075], ["C", 0.95, 0.15, 0.1075], ["C", 0.05, 0.85, 0.1075], ["C", 0.15, 0.55, 0.1075], ["Si", 0.0987, 0.2004, 0.0737], ["Si", 0.1963, 0.8992, 0.0701], ["Si", 0.3011, 0.6032, 0.0698], ["Si", 0.4022, 0.3017, 0.0733], ["Si", 0.5001, 0.9953, 0.0703], ["Si", 0.5981, 0.6998, 0.0691], ["Si", 0.7001, 0.3969, 0.0743], ["Si", 0.8012, 0.0952, 0.0709], ["Si", 0.9022, 0.8007, 0.0694], ["Si", 0.0023, 0.4993, 0.0738], ["C", 0.146, 0.0565, 0.0369], ["C", 0.4494, 0.1523, 0.0385], ["C", 0.3591, 0.4497, 0.0355], ["C", 0.6513, 0.5398, 0.0387], ["C", 0.5464, 0.8479, 0.0279], ["C", 0.8519, 0.9499, 0.0302], ["C", 0.7504, 0.2501, 0.0388], ["C", 0.0515, 0.35, 0.0388], ["C", 0.9568, 0.6431, 0.0374], ["C", 0.2424, 0.7508, 0.0301], ["Si", 0.9989, 0.0286, 0.9973], ["Si", 0.2965, 0.113, 0.0054], ["Si", 0.2059, 0.3922, 0.0058], ["Si", 0.5187, 0.4802, 0.9989], ["Si", 0.3817, 0.8216, 0.9926], ["Si", 0.7047, 0.8962, 0.9885], ["Si", 0.6014, 0.1975, 0.005], ["Si", 0.8973, 0.308, 0.005], ["Si", 0.8056, 0.5853, 0.0072], ["Si", 0.0947, 0.6673, 0.9944], ["O", 0.0778, 0.6859, 0.4846], ["Mg", 0.0355, 0.8033, 0.5901], ["Mg", 0.7603, 0.983, 0.8248], ["O", 0.9817, 0.1343, 0.7096], ["O", 0.0725, 0.8218, 0.769], ["Mg", 0.1757, 0.5973, 0.6469], ["Mg", 0.2824, 0.3411, 0.5269], ["O", 0.3265, 0.2444, 0.6877], ["O", 0.0581, 0.3749, 0.7553], ["O", 0.0543, 0.9561, 0.9541], ["Mg", 0.6518, 0.2425, 0.8166], ["Mg", 0.5256, 0.8964, 0.7578], ["Mg", 0.1023, 0.0314, 0.7525], ["O", 0.0161, 0.7362, 0.6497], ["O", 0.7344, 0.2939, 0.7148], ["Mg", 0.2596, 0.0024, 0.592], ["Mg", 0.6187, 0.8966, 0.6672], ["O", 0.0393, 0.5849, 0.5643], ["Mg", 0.0741, 0.0337, 0.8534], ["O", 0.7342, 0.0762, 0.6436], ["Mg", 0.8474, 0.0532, 0.588], ["O", 0.6842, 0.4979, 0.5592], ["O", 0.5485, 0.059, 0.7184], ["O", 0.2828, 0.757, 0.4533], ["O", 0.0413, 0.3893, 0.874], ["O", 0.7243, 0.887, 0.9324], ["O", 0.8951, 0.3439, 0.4901], ["O", 0.8379, 0.635, 0.4796], ["O", 0.0522, 0.0192, 0.6092], ["O", 0.8507, 0.4475, 0.9775], ["Mg", 0.2204, 0.6558, 0.5362], ["Mg", 0.3509, 0.0977, 0.8287], ["O", 0.45, 0.1516, 0.453], ["O", 0.3366, 0.4168, 0.9004], ["O", 0.1907, 0.0658, 0.4547], ["O", 0.4481, 0.7979, 0.7093], ["Mg", 0.3706, 0.043, 0.6853], ["Mg", 0.0687, 0.5725, 0.75], ["O", 0.146, 0.3804, 0.4788], ["Mg", 0.131, 0.3567, 0.8147], ["Mg", 0.0055, 0.9504, 0.6712], ["O", 0.3603, 0.516, 0.538], ["O", 0.756, 0.922, 0.4736], ["O", 0.241, 0.0952, 0.8873], ["Mg", 0.0825, 0.2206, 0.6038], ["O", 0.7562, 0.7189, 0.9813], ["Mg", 0.1339, 0.2942, 0.7001], ["O", 0.5528, 0.3289, 0.9758], ["O", 0.3699, 0.45, 0.4509], ["Mg", 0.7284, 0.7006, 0.5765], ["Mg", 0.0417, 0.5966, 0.8917], ["Mg", 0.5245, 0.2775, 0.7054], ["O", 0.2226, 0.5548, 0.8067], ["Mg", 0.9081, 0.8157, 0.5005], ["Mg", 0.3986, 0.5988, 0.9098], ["Mg", 0.7682, 0.2887, 0.6497], ["Mg", 0.4395, 0.7625, 0.6027], ["O", 0.3512, 0.7662, 0.9425], ["Mg", 0.9324, 0.852, 0.9121], ["O", 0.2446, 0.2511, 0.9762], ["Mg", 0.2431, 0.7973, 0.7232], ["O", 0.6169, 0.5449, 0.4552], ["O", 0.1949, 0.9673, 0.6991], ["Mg", 0.6789, 0.6791, 0.921], ["Mg", 0.7588, 0.0813, 0.7138], ["O", 0.7871, 0.1229, 0.7832], ["Mg", 0.7174, 0.4753, 0.7429], ["Mg", 0.7102, 0.6265, 0.8295], ["Mg", 0.6038, 0.5065, 0.6223], ["Mg", 0.2046, 0.7611, 0.8166], ["Mg", 0.422, 0.6025, 0.6981], ["O", 0.8509, 0.8517, 0.5621], ["O", 0.2429, 0.8041, 0.5788], ["O", 0.7417, 0.4342, 0.8083], ["Mg", 0.5676, 0.1278, 0.608], ["O", 0.1199, 0.3921, 0.6402], ["O", 0.3703, 0.8887, 0.8047], ["O", 0.5819, 0.0344, 0.8535], ["O", 0.1171, 0.8132, 0.8722], ["Mg", 0.9877, 0.5129, 0.5049], ["O", 0.1632, 0.5196, 0.975], ["Mg", 0.3428, 0.3519, 0.6301], ["O", 0.1538, 0.1397, 0.8041], ["O", 0.798, 0.4925, 0.6473], ["Mg", 0.6465, 0.9362, 0.5265], ["O", 0.3416, 0.9842, 0.9751], ["O", 0.5125, 0.4722, 0.7375], ["O", 0.5316, 0.8476, 0.4517], ["O", 0.691, 0.2751, 0.8844], ["O", 0.647, 0.0707, 0.9741], ["O", 0.4405, 0.9762, 0.6255], ["O", 0.4479, 0.2838, 0.8208], ["O", 0.8071, 0.8802, 0.7025], ["Mg", 0.2252, 0.9175, 0.9203], ["Mg", 0.5196, 0.8473, 0.846], ["Mg", 0.4957, 0.316, 0.8855], ["O", 0.9906, 0.987, 0.489], ["Mg", 0.8326, 0.6781, 0.6734], ["O", 0.8365, 0.6164, 0.8814], ["O", 0.6911, 0.8109, 0.7981], ["O", 0.7115, 0.2364, 0.4556], ["O", 0.554, 0.3112, 0.6361], ["O", 0.3909, 0.5638, 0.6348], ["Mg", 0.8648, 0.7957, 0.7567], ["Mg", 0.3994, 0.459, 0.7908], ["Mg", 0.8361, 0.4044, 0.8692], ["O", 0.0251, 0.7028, 0.948], ["Mg", 0.9485, 0.4662, 0.6072], ["O", 0.8929, 0.2723, 0.5905], ["O", 0.8866, 0.0077, 0.8723], ["O", 0.5581, 0.7675, 0.5472], ["O", 0.8661, 0.6099, 0.7371], ["Mg", 0.54, 0.5804, 0.5219], ["O", 0.6716, 0.1173, 0.5528], ["O", 0.5469, 0.6652, 0.8693], ["Mg", 0.7128, 0.0803, 0.9054], ["O", 0.5298, 0.5796, 0.9575], ["Mg", 0.192, 0.285, 0.9078], ["Mg", 0.8973, 0.2614, 0.7537], ["Mg", 0.7581, 0.3047, 0.5402], ["O", 0.2208, 0.607, 0.7097], ["O", 0.2712, 0.215, 0.5782], ["O", 0.6427, 0.7199, 0.6351], ["O", 0.9425, 0.1775, 0.975]]}, "definitions": "The barrier for holes is the channel's valence edge less the insulator's, and that for electrons is the insulator's conduction edge less the channel's. By our own rule, the glass's valence edge passes over one filled level for every 20 anions, which in oxides usually puts it 0.2 to 0.7 eV under the highest, and with nitrogen can put it further. Its conduction edge passes over up to as many empty levels that are spread over fewer than ten atoms.", "run_times": ["r²SCAN and HSE06 on the channel's crystal in our DFT code (8 atoms): 9 s on 16 vCPUs (AMD EPYC).", "melt, quench and vibrations of the glass with PET-MAD, 6 runs (132 atoms): 2,167 to 2,276 s each on 4 vCPUs (AMD EPYC).", "r²SCAN relaxation of the glass in our DFT code, 6 runs (132 atoms): 111 to 925 s each on 16 vCPUs (AMD EPYC, Intel Xeon).", "levels of the glass in our DFT code, once with HSE06 and twice with dielectric-dependent PBE0, 6 runs (132 atoms): 323 to 548 s each on 16 vCPUs (AMD EPYC).", "melt and quench of the insulator on the channel with PET-MAD, 10 runs (254 atoms): 900 to 1,434 s each on 16 vCPUs (AMD EPYC, Intel Xeon).", "r²SCAN relaxation of the stack in our DFT code, 10 runs (254 atoms): 75 to 150 s each on 16 vCPUs (AMD EPYC, Intel Xeon)."]}